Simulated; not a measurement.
{"step": "Ru(CO)4* → Ru(CO)3* + CO*", "covered_by": "I*, 4 in the cell, or 4.1 a nm²", "face": "CsCl-type RuSi(110)", "about": "Part of a network of reactions for the thermal atomic layer deposition of RuSi on itself. The slab was cut from the crystal at rev-vdW-DF2's lattice (a = 2.931 Å), and is 6.3 Å thick, with its lowest 50% of atoms held and Ru and Si outermost. In rev-vdW-DF2 it had the lowest surface energy of 8 endings of 5 low-index faces that aren't polar, each in its smallest cell, at chemical potentials midway between those of the film's equilibria with its two neighbouring solids. In rev-vdW-DF2's tests of this slab with Cl, CO and an adatom, a finer k-mesh than the energies' moved an energy of adsorption by up to 0.03 eV (1.5%), a wider cell (where the site was the same) by 0.02 eV (1.1%), and more held layers by 0.04 eV (2.2%), where the percentages are of those energies' mean size. The film is taken to be this form of the crystal, though it may grow in another, or be amorphous.", "method": "Plane-wave PAW DFT in our DFT code. rev-vdW-DF2 made the structures and vibrations, from starts that learned potentials proposed, and r²SCAN+rVV10, optB88-vdW and RPBE are single points on those structures. optB88-vdW is close kin to rev-vdW-DF2, so their agreement shows little. RPBE has no dispersion, so it binds large fragments too weakly, to the slab and to each other. A star marks what is adsorbed. Energies are electronic, with no zero-point energy unless they say so. PET-MAD ran with D3 dispersion. The slab is Ru32Si32, with its lowest 32 atoms held, in a cell of 0.97 nm² by 25 Å, with a dipole correction. Its k-mesh is 2×2 shifted for structures and 3×3 for energies, which are extrapolated from a Gaussian smearing of 0.2 eV. Each energy had a search for lower electronic states. rev-vdW-DF2's also tested for a magnet, and the other methods have spin only where it found one. In a bond or a structure the slab's atoms are marked (s) and the layer's (l), and z is from the slab's highest atom under the layer alone. Atoms count as bonded within 1.22 times the sum of their covalent radii plus 0.1 Å, and hollows of different stacking aren't told apart. Wavenumbers are with the slab held still, so by the reduced mass the stretch of a bond to one of its atoms is too low, by up to about half where that atom is much the lighter. The layer is held still too, so the stretch of a heavy atom's bond to one of its light atoms can be several times too low. The layer's copies are spectators, and whatever the equation names is added to them. Every structure has that same count, which stay whole on the slab but are arranged anew, and its energy is taken against the layer alone, as its own search arranged it, which needn't be the lowest way. What is added can squeeze the spectators into the rest of a small cell, which can cost more than on a wide face at this coverage. Only a metal atom that is added, bare or in a complex, may bond to spectators, and not if one of its ligands is their like. Any other bond to one counts as another species, and so as another step. Whether such a layer would form, or last at a process's temperature, isn't tested here. Each reactant and product is at its lowest found, in a cell of its own with the whole layer. But Ru(CO)4* was sought by landing the free molecule, so a lower form may lie behind a barrier. A path may pass through such a form, and the values still count from the given one.", "the_layer_alone_in_rev-vdW-DF2": {"copies_by_their_bonds": {"I to 2 Ru and 1 Si": 4}}, "search": "The learned potential PET-MAD began 18 scans and 40 guesses with the bonds half made, tried tops in 64 further arrangements of the spectators, and refined the lowest. DFT tried 2 of its lowest paths, and a lower one may exist. Moves between sites, of the spectators too, are taken to be faster than the step.", "known_errors": ["Against 15 barriers of small molecules on Ru, Rh, Ir and NiAl, derived from measurements (three are those of functionals that match molecular beams, one of them RPBE), the mean absolute error was 0.41 eV (46% of the mean size) in rev-vdW-DF2, 0.50 (55%) in r²SCAN+rVV10, 0.35 (39%) in optB88-vdW and 0.16 (18%) in RPBE. On average rev-vdW-DF2 put the 7 from the gas 0.56 eV (77%) too low, the 5 splittings on the surface 0.29 eV (31%) too low and the 3 recombinations 0.28 eV (22%) too high. In rev-vdW-DF2, 29 differences between them of over 0.2 eV (0.87 on average) were 58% off, and 86% had the right sign. So rev-vdW-DF2 missed our pass mark (0.2 eV and 25%, with differences under 50% off and 85% right in sign). RPBE met it. Trends between faces are barely tested. No measured case had a halogen, a precursor or a large ligand, or was on Mo or a silicide.", "In all 26 whole reactions that were checked against tabulated enthalpies (of metal halides, carbonyls and RuO₄), all four methods put the way from the gaseous precursor to the film too far uphill, by a mean 1.6 to 1.9 eV a molecule (47% to 57% of the mean size). Their spread doesn't show this error, and how it's shared among the steps is unknown.", "That check is of clean faces. Among spectators only two values were checked, water's binding among O on Ru and CO's barrier to burning among O on Rh (with 0.44 of a layer, against the measured 0.5), and the mean absolute error was 0.18 eV (20% of the mean size) in rev-vdW-DF2, 0.33 (37%) in r²SCAN+rVV10, 0.18 (21%) in optB88-vdW and 0.27 (30%) in RPBE. These are too few for a pass.", "A lower arrangement may exist. A fragment that is no step's reactant has seldom had such a start.", "Of 161 random states and tops on covered faces, a search twice as long from another seed found one lower by over 0.1 eV for 29 (18%), by 1.12 eV at most, and only a higher one for 25. It found one for 1 of the 2 that had none.", "In 14 random cases with no spin in the narrower cells, VASP's r²SCAN+rVV10 gave the saddles' heights over their two ends within 0.008 eV of this program's on average (1.0% of their mean size), and 0.04 eV at worst."], "outcome": "The top is a saddle that was converged on DFT's forces, with a negative curvature along its mode. DFT relaxations from its two sides gave the structures before and after it. Those could stop at 0.05 eV/Å, so either may be a shelf and no true minimum. The saddle's mode hardly changes the reacting Ru–C distance, so it's mainly another motion, such as a turn, a slide or an approach to the slab.", "top_above_the_reactants_eV": {"covered": {"rev-vdW-DF2": 0.43, "r²SCAN+rVV10": 0.4, "optB88-vdW": 0.45, "RPBE": 0.24, "range": "0.21 eV, 55% of their mean size (0.05 eV without RPBE)"}, "clean": {"rev-vdW-DF2": 0.32, "r²SCAN+rVV10": 0.38, "optB88-vdW": 0.3, "RPBE": 0.29}}, "top_above_the_free_molecule_eV": {"covered": {"rev-vdW-DF2": -1.91, "r²SCAN+rVV10": -2.22, "optB88-vdW": -1.9, "RPBE": 0.16, "range": "2.38 eV, 154% of their mean size (0.32 eV without RPBE)", "signs": "differ, but only by RPBE's"}, "clean": {"rev-vdW-DF2": -3.02, "r²SCAN+rVV10": -3.31, "optB88-vdW": -2.94, "RPBE": -1.55}}, "rise_of_the_top_from_the_clean_face_eV": {"rev-vdW-DF2": 1.11, "r²SCAN+rVV10": 1.09, "optB88-vdW": 1.04, "RPBE": 1.72, "range": "0.68 eV, 55% of their mean size (0.07 eV without RPBE)", "signs": "agree"}, "entrance": "PET-MAD pressed the molecule through the layer onto the slab and lifted it off in several ways, and DFT relaxed only the highest point of the lowest one or two, with the height of its centre held and springs that keep its bonds from stretching far, which can raise it. A point whose layer then moved by over 0.8 Å is passed over, so the easiest way in may be lower. It lay 4.9 Å from the slab, and at -0.74 eV against the free molecule in rev-vdW-DF2. So no clear barrier over the gas was seen, but the potential may hide one further in. The layer moved by up to 0.8 Å in that relaxation, so a point further in may lie higher.", "rates": {"about": "By transition-state theory, at kT/h over the highest in free energy of the top and the two sides, with no tunnelling, diffusion or count of equivalent paths. Where two fragments meet, a constant is per site, and is to be multiplied by both coverages. The adsorbate's atoms vibrate harmonically on a rigid slab, with imaginary modes and those under 50 cm⁻¹ raised to that, which understates the entropy of what is loosely bound. They leave out the layer's own vibrations and the entropy of its arrangements. The products apart have no energy here, so no rise to them is counted.", "°C": [200, 300, 400], "forward": {"rev-vdW-DF2_zero_point_change_to_the_top_eV": 0.02, "rev-vdW-DF2_prefactor_over_the_top_at_300_°C_per_s": "2.9e+12", "log10_rate_constant_per_s": {"rev-vdW-DF2": [7.7, 8.5, 9.1], "r²SCAN+rVV10": [8.1, 8.8, 9.3], "optB88-vdW": [7.5, 8.4, 9.0], "RPBE": [9.7, 10.2, 10.5], "range": [2.2, 1.8, 1.5], "range_without_RPBE": [0.6, 0.4, 0.3]}}, "from_the_gas": {"about": "Of an ideal gas that is trapped at every collision, and then either leaves or takes this step, on 15 sites a nm². It assumes a free way to where the path begins, which may be a ready hole in the layer, so the real chance may be orders of magnitude lower.", "collisions_per_site_and_s_at_10_Pa": [5500.0, 5000.0, 4600.0], "log10_chance_per_collision_if_the_way_in_is_free": {"rev-vdW-DF2": [0.0, 0.0, 0.0], "r²SCAN+rVV10": [0.0, 0.0, 0.0], "optB88-vdW": [0.0, 0.0, 0.0], "RPBE": [-9.4, -9.0, -8.6], "range": [9.4, 9.0, 8.6], "range_without_RPBE": [0.0, 0.0, 0.0]}}}, "in_rev-vdW-DF2": {"apart": {"Ru(CO)4*": "Ru to 2 Ru and 2 Si; C to 1 Ru (×2)"}, "along_the_path": {"before": {"eV_against_the_top_on_the_structures_mesh": -0.46, "parting_Ru1–C4_Å": 2.12, "bonded": "Ru to 2 Ru and 2 Si; C to 1 Ru (×2)"}, "top": {"eV_against_the_top_on_the_structures_mesh": 0.0, "parting_Ru1–C4_Å": 3.02, "bonded": "Ru to 1 Ru and 1 Si; C to 1 Ru (×2); Ru to a spectator's I"}, "after": {"eV_against_the_top_on_the_structures_mesh": 0.0, "parting_Ru1–C4_Å": 3.15, "bonded": "Ru to 1 Ru and 1 Si; C to 1 Ru (×2); Ru to a spectator's I"}}, "at_the_top": {"bonds_to_the_slab_Å": {"Ru1–Si(s)": [2.52], "Ru1–Ru(s)": [2.9], "C4–Ru(s)": [1.9], "C6–Ru(s)": [2.06]}, "own_bonds_Å": {"Ru1–C2": 1.89, "C2–O3": 1.15, "C4–O5": 1.16, "Ru1–C6": 2.04, "C6–O7": 1.18, "Ru1–C8": 1.86, "C8–O9": 1.16}, "bader_charge_e": -0.38, "bader_charges_e": {"Ru1": 0.51, "C2": 0.96, "O3": -1.09, "C4": 0.86, "O5": -1.12, "C6": 0.76, "O7": -1.12, "C8": 0.96, "O9": -1.09}, "work_function_eV": {"the_layer_alone": 4.88, "with_it": 5.33}, "wavenumbers_cm-1": "27 57 74 77 93 102 124 133 136 180 239 363 379 387 413 422 429 455 465 490 497 547 578 1766 1940 1970 2020", "to_the_nearest_spectators_Å": ["Ru1–I(l) 3.16", "O5–I(l) 3.21", "O7–I(l) 3.43"], "structure_Å": "Ru1 0.00 0.00 2.29; C2 1.26 0.64 3.54; O3 2.01 1.01 4.33; C4 2.72 -1.29 2.02; O5 3.07 -1.60 3.08; C6 -1.05 1.75 2.12; O7 -1.48 2.50 2.92; C8 -1.10 -0.32 3.75; O9 -1.76 -0.48 4.69; Si(s) -0.22 -0.95 -0.04; Ru(s) -1.05 1.55 0.07; Ru(s) 2.29 -0.89 0.21; I(l) -0.05 -3.14 2.64; I(l) 6.18 -1.68 2.32; I(l) -4.85 2.34 2.34"}}, "notes": ["The clean face's top is no saddle."], "doubts": ["Some of these results are doubtful; see the notes after them."], "notes_on_the_results": {"doubts": ["On PET-MAD 27 of 112 starts of Ru(CO)4* on the clean face broke up, so it may split as it lands. Its state is only the lowest that stayed whole.", "On a rigid slab the saddle has no imaginary mode, so its lowest one is left out of the rates."]}, "run_times": ["a search for a fragment's layers with the learned potential PET-MAD (74 atoms): 927 s on 16 vCPUs (AMD EPYC).", "anneals by molecular dynamics, and relaxations with a learned potential, and not DFT (68 atoms): 90 s on one shared H100.", "relaxations with a learned potential, and not DFT (68 atoms): 1 s on one shared H100.", "rev-vdW-DF2 relaxation of a slab in our DFT code, 5 runs (68 atoms): 54 to 113 s each on 16 vCPUs (AMD EPYC, Intel Xeon).", "rev-vdW-DF2 single point on a slab in our DFT code, with a search for lower electronic states, 4 runs (68 to 77 atoms): 21 to 442 s each on 16 vCPUs (AMD EPYC, Intel Xeon).", "a search for a fragment's poses with the learned potential PET-MAD (73 atoms): 1,102 s on 16 vCPUs (AMD EPYC).", "a search for a step's saddles with the learned potential PET-MAD, 2 runs (73 to 77 atoms): 988 to 1,013 s each on 16 vCPUs (AMD EPYC).", "a search for a fragment's poses among spectators with the learned potential PET-MAD (77 atoms): 580 s on 16 vCPUs (AMD EPYC).", "rev-vdW-DF2 search for a saddle and its ends in our DFT code, with the learned potential PET-MAD choosing the steps (77 atoms): 618 s on 16 vCPUs (AMD EPYC).", "r²SCAN+rVV10 single point on a slab in our DFT code, with a search for lower electronic states, 2 runs (68 to 77 atoms): 83 to 234 s each on 16 vCPUs (AMD EPYC, Intel Xeon).", "optB88-vdW single point on a slab in our DFT code, with a search for lower electronic states, 2 runs (68 to 77 atoms): 44 s each on 16 vCPUs (AMD EPYC, Intel Xeon).", "RPBE single point on a slab in our DFT code, with a search for lower electronic states, 2 runs (68 to 77 atoms): 24 to 27 s each on 16 vCPUs (AMD EPYC).", "rev-vdW-DF2 force constants of an adsorbate by finite differences in our DFT code, 2 runs (77 atoms): 375 to 434 s each on 16 vCPUs (AMD EPYC)."]}